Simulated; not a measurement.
{"formula": "AgCrHfS4", "space_group": "Imma", "property": "magnetic ground state among collinear orders", "method": {"name": "r²SCAN", "program": "dft", "known_error": "On insulators without a U in our tests, it told rightly whether a magnet has a net moment or is an antiferromagnet in 124 of 135, missed measured ordered moments by 0.4 μB on average, and gave an order to 9 of 22 that really have none. Its competing phases and elements may have used any of our builds. Put on one zero, their energies agreed within 0.13 meV per atom in nine of ten, but about one magnetic run in fifty ended in another state."}, "notes": ["The moments are spins alone, and a site's is that within a sphere whose radius is about 0.4 of its atom's shortest bond.", "A label such as S1 counts that element's sites, in the structure's order.", "The values with spin–orbit coupling rest on a further run, with no atom moved and the spins started along c. All the others leave it out."], "caution": "Some of these results are doubtful; see the notes after them.", "values": {"magnetic_order": "antiferromagnetic", "kind_of_order_is_decided_in_this_method": true, "net_moment_μB_per_formula_unit": 0.0, "site_moments_μB": {"Cr": [2.79, -2.79], "S1": [0.05, -0.05]}, "with_spin_orbit": {"sizes_of_spin_moments_μB": {"Cr": 2.79}}, "without_it_on_the_same_k_points": {"sizes_of_spin_moments_μB": {"Cr": 2.79}}, "list_of_orders": [{"order": "the ground state's order (spins opposed in none of the Cr–Cr pairs at 3.68 Å, all at 6.39 Å and none at 7.47 Å)", "energy_meV_per_magnetic_atom": -8.8}, {"order": "spins opposed in none of the Cr–Cr pairs at 3.68 Å, half at 6.39 Å and all at 7.47 Å", "energy_meV_per_magnetic_atom": -4.7}, {"order": "parallel spins", "energy_meV_per_magnetic_atom": 0}, {"order": "spins opposed in half of the Cr–Cr pairs at 3.68 Å, half at 6.39 Å and all at 7.47 Å", "energy_meV_per_magnetic_atom": 5.1}, {"order": "spins opposed in all of the Cr–Cr pairs at 3.68 Å, none at 6.39 Å and none at 7.47 Å", "energy_meV_per_magnetic_atom": 16.7}]}, "structure": {"cell": {"a": 7.366, "b": 7.474, "c": 10.364}, "sites": [["Ag", "4e", 0, 0.25, 0.6372], ["Cr", "4c", 0.25, 0.25, 0.25], ["Hf", "4a", 0, 0, 0], ["S", "8h", 0, 0.0351, 0.2439], ["S", "8i", 0.235, 0.25, 0.0131]], "relaxed_in": "r²SCAN", "starting_structure": "a calculated one from the Materials Project"}, "ground_state": {"method": "r²SCAN", "program": "dft", "energy_above_hull_meV_per_atom": 3}, "notes_on_the_results": {"notes": ["By their coarse meshes of k-points, the list's energies can be several meV off.", "The crystal's relaxation began in space group I2_12_12_1 with 14 atoms in the primitive cell, and ended within 0.03 Å of the higher symmetry of space group Imma.", "Learned potentials relaxed some other structures of this formula and put them higher, and DFT didn't calculate them, so one may still be lower.", "Spins are parallel out to 3.68 Å, and opposed in all of the Cr–Cr pairs at 6.39 Å and in 4/5 at 7.37 Å. The spins form alternating (001) layers, 5.2 Å apart.", "This is the lowest state found from nine collinear starts. The list's distances and energies, per Cr, are from rougher runs with fewer k-points, on the structure relaxed from parallel spins. With the two compared states relaxed and with the full k-points, this state lies 8.8 meV per Cr below parallel spins. The list leaves out further states, from +7.3 up.", "Without a U, the gap in r²SCAN of a compound with moments on an open d shell can be several times too narrow."]}}